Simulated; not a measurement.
{"formula": "AgIn(SO4)2", "space_group": "C2/m", "property": "point defect", "of": {"defect": "interstitial H"}, "method": {"name": "DD-RSH-CAM supercell at one k-point, with the atoms held where r²SCAN left them after a search in PBEsol, and corrected for its size", "program": "VASP 6.6.1, with our DFT code for the band gap and the permittivities, and pydefect 0.10.1 for the correction", "known_error": "Hydrogen's levels were 0.13 eV from measured ones on average in eight semiconductors, though in wide gaps it came out deep where a shallow state is also seen."}, "notes": ["Charges from +1 to −1 were calculated, in a supercell of 96 atoms whose images lie 11.1 Å apart. There, at one mean-value k-point, away from Γ, VASP relaxed twelve defect structures with PBEsol, and then, with r²SCAN, the best at each charge that the defect held. A relaxation stops, often at its first step in the second functional, once it is predicted to gain under 4 meV more in the first or 8 meV in the second, and that gain is counted. One that runs out of steps may have up to 50 meV left. The size correction (after Kumagai and Oba) uses a static permittivity of 5.7 to 12.8 by axis.", "VASP then ran DD-RSH-CAM on four of the defect's structures and on the perfect cell, with the atoms held. Those are the states that were stable in r²SCAN or might become so, and the hybrid hasn't tested any other charge. The valence-band top is the perfect cell's highest level, moved by r²SCAN's step from its k-point to the true top, and the gap of 7.1 eV is DD-RSH-CAM's by our DFT code. DD-RSH-CAM's share of exact exchange falls from 100% at short range to 36% at long range, which is the inverse of the crystal's electronic permittivity, and is half way between at 0.3 Å.", "Only its likeliest places were calculated, so a lower one may have been missed. Only the nearest neighbours are listed, so longer bonds may be left out.", "In our tests on nine oxides of Zn, Cd or main-group metals, DD-RSH-CAM's gap was always wider than the measured one, by 0.7 eV on average. So this gap may be too wide, and levels may lie nearer one edge or both than is given.", "The remaining notes are on the crystal's structure and ground state.", "r²SCAN puts Cu's and Ag's filled d levels too high, so such a compound's gap is typically 0.8 to 1.5 eV too narrow, and can close."], "caution": "Some of these results are doubtful; see the notes after them.", "values": {"host_band_gap_eV": 7.08, "stable_charges": [1, -1], "transition_levels": [{"charges": "+1/-1", "above_valence_band_eV": 5.2, "below_conduction_band_eV": 1.88}]}, "structure": {"cell": {"a": 8.226, "b": 5.336, "c": 7.407, "beta": 89.82}, "sites": [["Ag", "2a", 0, 0, 0], ["In", "2c", 0, 0, 0.5], ["S", "4i", 0.359, 0, 0.2761], ["O", "4i", 0.2519, 0, 0.4375], ["O", "4i", 0.2747, 0, 0.1057], ["O", "8j", 0.0336, 0.2733, 0.711]], "relaxed_in": "r²SCAN", "starting_structure": "a calculated one, made by putting other elements into a structure from the Materials Project or the Crystallography Open Database and relaxing it with the learned potential PET-OMat"}, "ground_state": {"method": "r²SCAN", "program": "our DFT code", "energy_above_hull_meV_per_atom": 4, "magnetic_order": "none"}, "notes_on_the_results": {"notes": ["As the Fermi level rises through the gap, the defect's charge goes from +1 to −1. (+1/−1) lies 5.20 eV above the valence-band top and 1.88 eV below the conduction-band bottom. It takes more than one electron at once (negative U), and there the charge 0 lies 0.90 eV higher.", "Counting from the valence-band top, the study from r²SCAN's energies, in HSE06's gap of 4.3 eV, has (+1/−1) at 3.01 eV. That puts (+1/−1) 1.30 eV below HSE06's conduction-band bottom.", "At a charge of +1, it has 1 O at 1.05 Å. At a charge of −1, it has 1 In at 1.78 Å and 1 Ag at 1.82 Å, and 4 O atoms have moved 0.8 to 0.9 Å off their sites.", "At a charge of −1, DD-RSH-CAM leaves a force of 1.1 eV/Å, net of any in the perfect cell, on an atom, so that state might gain up to some tenths of an eV by relaxing."]}, "run_times": {"this_property": ["Our DFT code, r²SCAN DFPT permittivity and Born charges with their ground state (12 atoms, 63 k-points, further k-points of its own for the field's response): 13 s on 16 vCPUs (AMD EPYC).", "Our DFT code, RPA@r²SCAN dielectric matrix at one q-point with its ground state (12 atoms, 4 k-points, 678 empty bands, 150 eV screening cutoff): 19 s on 16 vCPUs (Intel Xeon).", "Our DFT code, DD-RSH-CAM single point (12 atoms, 63 k-points): 63 s on 16 vCPUs (Intel Xeon).", "Our DFT code, DD-RSH-CAM's screened stand-in single point with band energies (12 atoms, 63 k-points, bands at 2 k-points): 64 s on 16 vCPUs (Intel Xeon).", "Our DFT code, r²SCAN single point (12 atoms, 63 k-points): 12 s on 4 vCPUs (Intel Xeon).", "Our DFT code, HSE06 single point with band energies (12 atoms, 63 k-points, bands at 2 k-points): 64 s on 16 vCPUs (Intel Xeon).", "Our DFT code, r²SCAN single point with band energies (12 atoms, 147 k-points, bands at 4 k-points): 20 s on 4 vCPUs (Intel Xeon).", "Our DFT code, r²SCAN DFPT Γ-point phonons, permittivity and Born charges with their ground state (12 atoms, 63 k-points, further k-points of its own for the field's response): 27 s on 16 vCPUs (AMD EPYC).", "pydefect, finite-size charge corrections, 21 runs: 2 to 3 s each on 4 vCPUs, summing to 51 s.", "Its runs, timed or not, include those on the perfect crystal, and the semilocal search for the defect's structures."]}}